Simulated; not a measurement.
{"formula": "SrCuPu2N4", "space_group": "Cmcm", "property": "electric field gradients and quadrupole couplings", "method": {"name": "r²SCAN", "program": "dft", "known_error": "In our tests on 74 crystals, none a known magnet or with a U, 83 quadrupole couplings lay typically 10% from the measured ones, but small ones can be far off, and in four salts with nearly degenerate d orbitals Fe's Mössbauer splittings were mostly 1.6 to 3 times too large."}, "notes": ["The gradients are for atoms at rest. Vzz is the tensor's principal value of largest size. A coupling is the size of eQVzz/h, for the isotope's tabulated quadrupole moment Q (Stone, IAEA, INDC(NDS)-0833, 2021). A site's number counts its element's sites in the structure's order.", "Spin–orbit coupling is left out, which can move the gradients at and beside Pu. In our tests it moved some heavy elements' by next to nothing, and Bi's in Bi₂Se₃ by over half.", "The gradients are those of the magnetic state, whose order, uneven filling of the orbitals or slight distortion can give a site a gradient or an asymmetry that the structure's symmetry forbids. Where it makes a site's atoms differ, the largest is given. An NQR line leaves out the hyperfine field of that order, which would split it.", "The remaining notes are on the crystal's structure and ground state.", "A partly filled 5f shell has several states in r²SCAN, and a calculation can end in one that is up to 0.1 eV per atom above the lowest, with another gap and another ranking of the magnetic orders. In our tests, r²SCAN's volumes for metals with moments on plutonium ran from 6% too small to 10% too large.", "The ground state's moments on plutonium are the spins alone, without the orbital moments that spin–orbit coupling brings. The real moments on plutonium, and their order, may be quite different, and in many such metals they vanish.", "DFT can miss strong correlation in the 5f bands of plutonium, so the real states at the Fermi level may be quite different.", "r²SCAN can give a metal moments that are too large, or that the real one lacks, and can choose the wrong order."], "caution": "Some of these results are doubtful; see the notes after them.", "values": {"sites": {"Sr": {"Vzz_1e21_V_per_m2": -3.92, "asymmetry": 0.14, "isotope": "87Sr", "quadrupole_coupling_size_MHz": 28.9, "highest_NQR_line_MHz": 4.82}, "Cu": {"Vzz_1e21_V_per_m2": -0.51, "asymmetry": 0.38, "Vzz_axis": "along c", "isotope": "63Cu", "quadrupole_coupling_size_MHz": 2.73, "highest_NQR_line_MHz": 1.4}, "Pu": {"Vzz_1e21_V_per_m2": null}, "N1": {"Vzz_1e21_V_per_m2": 2.63, "asymmetry": 0.16, "isotope": "14N", "quadrupole_coupling_size_MHz": 1.3, "highest_NQR_line_MHz": 1.03}, "N2": {"Vzz_1e21_V_per_m2": -3.07, "asymmetry": 0.43, "isotope": "14N", "quadrupole_coupling_size_MHz": 1.52, "highest_NQR_line_MHz": 1.3}, "N3": {"Vzz_1e21_V_per_m2": 0.76, "asymmetry": 0.94, "isotope": "14N", "quadrupole_coupling_size_MHz": 0.376, "highest_NQR_line_MHz": 0.37}}}, "structure": {"cell": {"a": 3.51, "b": 11.539, "c": 11.497}, "sites": [["Sr", "4c", 0, 0.0959, 0.25], ["Cu", "4c", 0, 0.8248, 0.25], ["Pu", "8f", 0, 0.3683, 0.0577], ["N", "4a", 0, 0, 0], ["N", "4c", 0, 0.4256, 0.25], ["N", "8f", 0, 0.2586, 0.6026]], "relaxed_in": "r²SCAN", "starting_structure": "a calculated one from the Alexandria database"}, "ground_state": {"method": "r²SCAN", "program": "dft", "energy_above_hull_meV_per_atom": 3, "magnetic_order": "ferromagnetic", "kind_of_order_is_decided_in_this_method": false}, "notes_on_the_results": {"notes": ["In 10²¹ V/m², Vzz comes out as +25.6 (asymmetry 0.28) at Pu. That isn't given as a value, since the f shell may be partly filled, and this calculation can't be relied on for which of its orbitals are filled.", "By Löwdin's projections, Cu's d orbitals hold 9.52 electrons, and dxy + dx²−y² − (dxz + dyz)/2 − dz² is +0.12, with z along the axis of Vzz. These counts move charge from anions to cations, so they compare only between sites with like neighbours, and to about 0.03 electron. A positive imbalance makes Vzz more positive, but uneven p orbitals, which aren't counted, often outweigh it.", "At Sr, N1, N2 and N3, a coarser mesh of k-points may change the gradient by up to a quarter, or by 0.04 × 10²¹ V/m² where it is small.", "Where the asymmetry is near 1, Vzz's sign and axis say little.", "The remaining notes are on the crystal's structure and ground state.", "The magnetic order is undecided, since the lowest states are too close to rank with confidence.", "Spin–orbit coupling takes the ground state's density of states at the Fermi level from 0.47 to 0.33 per eV per atom."]}, "run_times": {"this_property": ["r²SCAN single point with electric field gradients, 2 runs (16 atoms, spin-polarised): 3.9 min (450 k-points) and 4.3 min (768 k-points) on 16 vCPUs (Intel Xeon).", "r²SCAN single point (16 atoms, 480 k-points, spin-polarised): 3.5 min on 16 vCPUs (Intel Xeon).", "Together these used 3.1 vCPU-hours."]}}